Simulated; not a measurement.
{"formula": "SrMnF6", "space_group": "R-3", "property": "surface energy and band edges", "of": {"face": "(1 0 -1 1)", "termination": "half a plane of Sr, with F at 0.58 Å beneath it as cut"}, "method": {"name": "r²SCAN+U (U = 1.7 eV on Mn) on a slab", "program": "dft"}, "notes": ["The cut leaves half of one plane on each side, and a face that ends in a whole plane can have very different values.", "The cut breaks 11.2 Sr–F (2.45 Å) bonds per nm², for the two new faces together.", "With a U, the d or f electrons at a face may have several states, and no other was sought.", "The slab is bare and stoichiometric. A learned potential (PET-OMat) chose its cut and starting positions, from which r²SCAN+U relaxed it, with its middle held.", "The remaining notes are on the crystal's structure and ground state.", "In our tests on five chlorides and bromides, the gap in r²SCAN with a U was up to 1.5 eV too narrow. We have tested no fluoride, whose gap may be several eV too narrow.", "r²SCAN+U can choose the wrong magnetic order, or give one to a crystal that really has none."], "caution": "Some of these results are doubtful; see the notes after them.", "values": {"surface_energy_J_per_m2": null, "ionisation_energy_eV": null, "electron_affinity_eV": null}, "structure": {"cell": {"a": 5.235, "c": 14.668}, "sites": [["Sr", "3a", 0, 0, 0], ["Mn", "3b", 0, 0, 0.5], ["F", "18f", -0.0306, 0.2644, 0.5718]], "relaxed_in": "r²SCAN+U (U = 1.7 eV on Mn)", "starting_structure": "a calculated one, made by putting other elements into a structure from the Materials Project or the Crystallography Open Database and relaxing it with the learned potential PET-OMat", "slab": {"atoms": 48, "thickness_A": 13.0, "surface_cell": {"a": 5.75, "b": 9.37, "gamma": 96.0}}}, "ground_state": {"method": "r²SCAN+U", "program": "dft", "energy_above_hull_meV_per_atom": 30, "magnetic_order": "ferromagnetic", "kind_of_order_is_decided_in_this_method": false}, "notes_on_the_results": {"notes": ["More than 3.5 Å below the face, neighbouring atoms move 1.7 Å against each other as the slab relaxes, so it may no longer be a piece of this crystal. So its figures are unreliable, and none is given as a value.", "The remaining notes are on the crystal's structure and ground state.", "The crystal lies 30 meV per atom above another structure of this formula, one built by analogy with a form of SrCrF₆, in space group R-3m.", "The magnetic order is undecided, since the lowest states are too close to rank with confidence.", "The gap depends on the order: in r²SCAN+U and on the same k-points, another state, with opposed spins and no net moment, has a gap that is 0.10 eV wider."], "on_the_method": {"known_error": "None applies, since it gives no value."}}, "run_times": {"this_property": ["The learned potential PET-OMat, first guess at the structure, which DFT may not use (8 atoms): 10 s on 4 vCPUs (Intel Xeon).", "The learned potential PET-OMat, screening and relaxations of candidate slabs, 3 runs (at most 96 atoms): from 2.4 min (1 face) to 8.8 min (15 faces) on 16 vCPUs (AMD EPYC), summing to 14 min.", "r²SCAN+U relaxation in a fixed cell (24 atoms, 12 k-points, spin-polarised, cell with vacuum, 8 steps): 2.0 min on 4 vCPUs (Intel Xeon Platinum 8259CL).", "r²SCAN+U single point, 2 runs (spin-polarised): 15 s (8 atoms, 112 k-points) and 70 s (24 atoms, 16 k-points, cell with vacuum) on 4 vCPUs (Intel Xeon 6975P-C).", "r²SCAN+U relaxation in a fixed cell, 3 runs (spin-polarised, cell with vacuum): from 2.2 min (48 atoms, 8 k-points, 9 steps) to 7.0 min (80 atoms, 8 k-points, 10 steps) on 16 vCPUs (Intel Xeon), summing to 12 min.", "r²SCAN+U single point, 6 runs (spin-polarised): from 11 s (16 atoms, 60 k-points) to 86 s (80 atoms, 12 k-points, cell with vacuum) on 16 vCPUs (Intel Xeon), summing to 4.6 min.", "r²SCAN+U single point with band energies (80 atoms, 12 k-points, bands at 22 k-points, spin-polarised, cell with vacuum): 5.0 min on 16 vCPUs (Intel Xeon).", "r²SCAN+U single point with band energies, 2 runs (8 atoms, bands at 1 k-point, spin-polarised): 4 s (50 k-points) and 5 s (4×4×4 k-mesh) on 4 vCPUs (Intel Xeon).", "HSE06 single point with band energies (8 atoms, 50 k-points, bands at 2 k-points, spin-polarised): 10 s on 16 vCPUs (AMD EPYC).", "HSE06 single point (48 atoms, 6 k-points, spin-polarised, cell with vacuum): 4.0 min on 16 vCPUs (Intel Xeon).", "Together these used 11 vCPU-hours.", "These runs were for 3 cuts of its faces together."]}}